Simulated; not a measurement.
{"formula": "FeGe(OH)6", "space_group": "P-1", "property": "the elastic constants, and the bulk, shear and Young's moduli", "method": {"name": "small strains, starting from the crystal as relaxed in r²SCAN", "program": "VASP 6.6.1", "run_in": "r²SCAN", "as_run": ["VASP strained the relaxed crystal, in r²SCAN."], "by_quantity": ["elastic constant C₁₁, elastic constant C₁₂, elastic constant C₁₃, elastic constant C₃₃, elastic constant C₄₄, elastic constant C₆₆: r²SCAN; in the model cell's axes, which needn't be the real crystal's"], "in_general": "The cell is strained slightly along each independent direction, its atoms are relaxed, and the elastic constants are read from the stresses, in the ground state's own method and magnetic order. The moduli are Hill's means for a dense polycrystal at 0 K. They say how a perfect crystal gives at first, and nothing of when it yields or breaks. Our DFT code, VASP or ABINIT gives the forces and stresses, and our own scripts fit the constants to them. Outside our DFT code they also relax the atoms, and they correct VASP's stress for its cutoff.", "caveats": ["The real crystal is in P4₂/n, with its H disordered. This is an ordered model of it."]}, "notes": ["VASP strained the relaxed crystal, in r²SCAN."], "structure": {"cell": {"a": 7.436, "b": 7.525, "c": 7.544, "alpha": 90.16, "beta": 90.35, "gamma": 90.14}, "sites": [["Fe", "1a", 0, 0, 0], ["Fe", "1e", 0.5, 0.5, 0], ["Fe", "1f", 0.5, 0, 0.5], ["Fe", "1g", 0, 0.5, 0.5], ["Ge", "1b", 0, 0, 0.5], ["Ge", "1c", 0, 0.5, 0], ["Ge", "1d", 0.5, 0, 0], ["Ge", "1h", 0.5, 0.5, 0.5], ["O", "2i", 0.0569, 0.4267, 0.7673], ["O", "2i", 0.0722, 0.0729, 0.731], ["O", "2i", 0.0827, 0.7344, 0.939], ["O", "2i", 0.0857, 0.7664, 0.5519], ["O", "2i", 0.2334, 0.0647, 0.4195], ["O", "2i", 0.2361, 0.4357, 0.0757], ["O", "2i", 0.2643, 0.0807, 0.0592], ["O", "2i", 0.2666, 0.4224, 0.4298], ["O", "2i", 0.4138, 0.5541, 0.7327], ["O", "2i", 0.4188, 0.9427, 0.7651], ["O", "2i", 0.4304, 0.7684, 0.0712], ["O", "2i", 0.4378, 0.7332, 0.4301], ["H", "2i", 0.0641, 0.2951, 0.7593], ["H", "2i", 0.0934, 0.7383, 0.8097], ["H", "2i", 0.1984, 0.0348, 0.7415], ["H", "2i", 0.2103, 0.7614, 0.5096], ["H", "2i", 0.2387, 0.0583, 0.289], ["H", "2i", 0.2402, 0.4397, 0.207], ["H", "2i", 0.2603, 0.2126, 0.0568], ["H", "2i", 0.2621, 0.2917, 0.4373], ["H", "2i", 0.2897, 0.5107, 0.7356], ["H", "2i", 0.3024, 0.7581, 0.037], ["H", "2i", 0.4064, 0.8131, 0.7605], ["H", "2i", 0.4347, 0.7375, 0.2998]], "relaxed_in": "r²SCAN", "starting_structure": "one from the Crystallography Open Database (Ross et al., American Mineralogist, 1988), to which we added H by geometry"}, "values": {"bulk_modulus_in_GPa": 87, "shear_modulus_in_GPa": 51, "Young's_modulus_in_GPa": 129}, "notes_on_the_results": {"notes": ["Elastic constants in GPa (atoms relaxed under strains of about 1%, x along a and y in the plane of a and b): C₁₁ = 168, C₁₂ = 44.5, C₁₃ = 45.0, C₂₂ = 196, C₂₃ = 35.0, C₃₃ = 177, C₄₄ = 39.6, C₅₅ = 46.7, C₆₆ = 42.0, C₁₄ = −0.4, C₁₅ = 2.0, C₁₆ = −10.6, C₂₄ = 8.1, C₂₅ = 3.7, C₂₆ = −1.4, C₃₄ = −7.0, C₃₅ = 5.8, C₃₆ = −1.3, C₄₅ = 0.4, C₄₆ = 0.4, C₅₆ = −0.2.", "A polycrystal, by Hill's mean: bulk modulus 87.3 GPa, shear modulus 51.5 GPa, Young's modulus 129 GPa, Poisson's ratio 0.25."]}, "run_times": {"this_calculation": ["The learned potential PET-OMat, finite-difference Hessian to precondition DFT's relaxation, 13 runs (56 atoms): 48 to 91 s each on 4 vCPUs, summing to 14 min.", "VASP, r²SCAN relaxation in a fixed cell for the elastic constants, 13 runs (56 atoms, 48 k-points, spin-polarised): from 2.4 h (1 step) to 5.3 h (4 steps) on 32 vCPUs, summing to 48 h.", "Together these used 1542 vCPU-hours."]}}